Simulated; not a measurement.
{"formula": "Ca2CrVO7", "space_group": "Cm", "property": "relaxed structure and formation energy", "method": {"name": "r²SCAN+U (U = 1 eV on Cr and 1 eV on V)", "program": "dft", "known_error": "On oxides and halides with a U in our tests, it missed measured formation enthalpies by 0.03 eV per atom and volumes by 1% on average. Its competing phases and elements may have used any of our builds. Put on one zero, their energies agreed within 0.13 meV per atom in nine of ten, but about one magnetic run in fifty ended in another state."}, "notes": ["The hull is built from a list of measured and predicted phases of these elements, in the same method. Most of those were relaxed by a learned potential and then loosely by DFT, which in a few left the potential's cell as it was.", "The energies of the metals with a U, and of O₂, F₂ and Cl₂, each have a shift that is fitted to measured formation enthalpies.", "A label such as O1 counts that element's sites, in the structure's order.", "The formation energy is relative to fcc Ca, Cr's fitted energy, V's fitted energy and O₂'s fitted energy.", "Our list of phases has no other structure of this formula, so none was compared.", "r²SCAN+U can choose the wrong magnetic order, or give one to a crystal that really has none."], "caution": "Some of these results are doubtful; see the notes after them.", "values": {"formation_energy_eV_per_atom": -2.695, "energy_above_hull_meV_per_atom": 53, "band_gap_eV": 0.59, "gap_is_direct": false, "least_direct_gap_eV": 0.68, "density_g_per_cm3": 3.05, "volume_Å3_per_atom": 14.62, "magnetic_order": "ferromagnetic", "kind_of_order_is_decided_in_this_method": false, "net_moment_μB_per_formula_unit": 1.0, "dimensions_of_bonding": 3, "is_polar": true, "nearest_neighbours_Å": {"Cr–O": 1.66, "V–O": 1.69, "Ca–O": 2.32}, "neighbours": {"Ca": "6 O at 2.32 to 2.39 Å", "Cr": "4 O (1 at 1.66, 2 at 1.68 and 1 at 1.76 Å) [CrO₄ tetrahedron, angles 105 to 115°]", "V": "4 O (1 at 1.69, 2 at 1.70 and 1 at 1.76 Å) [VO₄ tetrahedron]", "O1 and O5": "1 Cr at 1.66 to 1.68 Å and 2 Ca at 2.32 to 2.38 Å", "O2": "1 Cr at 1.76 Å and 1 V at 1.76 Å (Cr–O–V 179°)", "O3 and O4": "1 V at 1.69 to 1.70 Å and 2 Ca at 2.34 to 2.39 Å"}, "shortest_distances_of_other_pairs_Å": {"Cr–V": 3.52, "Ca–Cr": 3.58, "Ca–V": 3.63, "Ca–Ca": 3.64}, "lowest_mixture_of_other_formulas": [{"formula": "Ca2V2O7", "space_group": "P-1", "share_of_atoms": 0.375, "formation_energy_eV_per_atom": -2.925, "structure_is_from": "the Materials Project"}, {"formula": "CaCrO4", "space_group": "I4_1/amd", "share_of_atoms": 0.364, "formation_energy_eV_per_atom": -2.456, "structure_is_from": "the Materials Project"}, {"formula": "Ca10V6O25", "space_group": "P-6", "share_of_atoms": 0.155, "formation_energy_eV_per_atom": -3.032, "structure_is_from": "the Materials Project"}, {"formula": "CaCr2O4", "space_group": "Pnma", "share_of_atoms": 0.106, "formation_energy_eV_per_atom": -2.708, "structure_is_from": "the Materials Project"}], "energy_above_that_mixture_meV_per_atom": 53}, "structure": {"cell": {"a": 7.193, "b": 9.232, "c": 4.946, "beta": 101.7}, "sites": [["Ca", "4b", 0, 0.1969, 0], ["Cr", "2a", 0.2704, 0, 0.5884], ["V", "2a", 0.7221, 0, 0.4153], ["O", "2a", 0.1197, 0, 0.2867], ["O", "2a", 0.4969, 0, 0.5042], ["O", "2a", 0.8853, 0, 0.7145], ["O", "4b", 0.2418, 0.3495, 0.226], ["O", "4b", 0.2611, 0.1479, 0.7846]], "relaxed_in": "r²SCAN+U (U = 1 eV on Cr and 1 eV on V)", "before_relaxation": {"source": "a calculated one from the Open Quantum Materials Database", "space_group": "Cm", "cell": {"a": 7.169, "b": 9.088, "c": 4.861, "beta": 101.4}, "sites": [["Ca", "4b", 0, 0.2022, 0], ["Cr", "2a", 0.2654, 0, 0.5791], ["V", "2a", 0.7249, 0, 0.4133], ["O", "2a", 0.1025, 0, 0.2801], ["O", "2a", 0.487, 0, 0.4686], ["O", "2a", 0.8794, 0, 0.7288], ["O", "4b", 0.2494, 0.3429, 0.2288], ["O", "4b", 0.2571, 0.1515, 0.7813]]}}, "notes_on_the_results": {"notes": ["DFT reaches this structure both by itself and after a learned potential has taken the relaxation's first steps. No distortion of lower symmetry was looked for, except any that an order of spins or orbitals brings, so the crystal may be unstable against one.", "Another state ties with parallel spins, which are shown by convention.", "The lowest orders that were compared lie within 1 meV per magnetic atom of each other, so in this method the crystal would order only below about 10 K, if at all, unless other pairs of spins couple more strongly.", "Through its 6 O, Ca shares edges with 3 Ca, and corners with 3 Cr and 3 V. Through its 4 O, Cr shares corners with 6 Ca and 1 V. Through its 4 O, V shares corners with 6 Ca and 1 Cr.", "The magnetic order is undecided, since the lowest states are too close to rank with confidence.", "The gap depends on the order: in r²SCAN+U and on the same k-points, another state, with opposed spins and no net moment, has a gap that is 0.23 eV wider.", "Occupations of the d shells' natural orbitals, out of 1 for each spin, with U = 1 eV on Cr and 1 eV on V: Cr, majority 0.95, 0.44, 0.43, 0.40, 0.35 and minority 0.39, 0.38, 0.34, 0.33, 0.25; V, majority 0.36 × 2, 0.31 × 2, 0.30 and minority 0.36 × 2, 0.31, 0.30, 0.28.", "The electrons with a U may settle in several states, and this is the lowest that a search found in this cell.", "The band gap is indirect, from the zone-boundary point k = (0, 1, 0) to a point near k = (0.46, 0, 0.01). Both edges of the gap belong to the majority spin. The least direct gap within one spin lies at the zone-boundary point k = (0, 1, 0). Here k is in the reciprocal axes of the conventional cell.", "In our tests on oxides of tetravalent or pentavalent Cr, so narrow a gap in r²SCAN with a U was typically a quarter of HSE06's. So it may be several times too narrow, though the only one that we could set against measurement was too wide."]}, "run_times": {"relaxation_and_ground_state": ["The learned potential PET-OMat, first guess at the structure, which DFT may not use (11 atoms): 8 s on 4 vCPUs (AMD EPYC).", "r²SCAN+U single point, 9 runs (11 atoms): from 12 s (36 k-points, spin-polarised, light settings) to 29 s (128 k-points, spin-polarised, light settings) on 4 vCPUs (AMD EPYC), summing to 3.0 min.", "r²SCAN+U single point, 8 runs (spin-polarised): from 18 s (22 atoms, 4×4×4 k-mesh, light settings) to 39 s (22 atoms, 128 k-points) on 16 vCPUs (AMD EPYC), summing to 3.4 min.", "r²SCAN+U search for the lowest filling of the orbitals, 3 runs (11 atoms, 16 k-points, spin-polarised, light settings): 11 to 39 s each on 4 vCPUs (AMD EPYC), summing to 89 s.", "r²SCAN+U relaxation, 2 runs (11 atoms, spin-polarised, 6 steps): 16 s (60 k-points) and 32 s (120 k-points) on 16 vCPUs (AMD EPYC).", "r²SCAN+U single point with band energies, 2 runs (11 atoms, 256 k-points, spin-polarised): 18 s (bands at 15 k-points) and 30 s (bands at 222 k-points) on 16 vCPUs (AMD EPYC).", "Together these used 99 vCPU-minutes."]}}